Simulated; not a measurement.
{"formula": "NiPt3B2", "space_group": "Pm", "property": "optical response and colour of a metal", "method": {"name": "r²SCAN", "program": "dft", "known_error": "In our tests on 21 metals, its reflectance near 633 nm missed the measured one by 4 percentage points in the median, but by 19 to 28 in copper, TiN and AuAl₂, and in an earlier test by 38 in VN."}, "notes": ["The spectrum is that of independent particles, without local fields or spin–orbit coupling. The free electrons' damping isn't calculated, but taken as 0.1 eV. The transitions between bands are smeared by 0.1 eV, and their lifetimes, which would smooth peaks and dips, are left out.", "A reflectance is a flat surface's at normal incidence, and the colour is that of its mirror reflection in daylight. They and ε are means over polarisations. The film is free-standing and has that mean ε, and the sunlight is AM1.5G. The sphere is far smaller than the wavelength, and a value for a range is a mean over photon energy.", "The lowest plasmon is taken as the first energy at which ε₁ rises through zero with an ε₂ under 2, or under 5 if that zero is sharp. The strongest peak of energy loss can lie far higher. Over 8 eV ε₁ often grazes zero, so the plasmon can be many eV wide, and another zero could have counted. Its energy hasn't been tested against measurement."], "structure": {"cell": {"a": 4.141, "b": 3.221, "c": 5.497, "beta": 91.38}, "sites": [["Ni", "1a", 0, 0, 0], ["Pt", "1a", 0.4896, 0, 0.3173], ["Pt", "1b", -0.0043, 0.5, 0.5258], ["Pt", "1b", 0.512, 0.5, 0.8673], ["B", "1a", 0.721, 0, 0.6734], ["B", "1b", 0.2048, 0.5, 0.1744]], "relaxed_in": "r²SCAN", "starting_structure": "a calculated one from the Open Quantum Materials Database"}, "values": {"unscreened_plasma_energy_of_free_electrons_eV": 5.24, "least_unscreened_plasma_energy_over_polarisations_eV": 4.43, "polarisation_of_plasmon_and_onset": "in the direction in which the crystal conducts best", "lowest_plasmon_eV": 23.05, "interband_onset_eV": null, "reflectance_percent": {"450 nm": 44, "550 nm": 46, "633 nm": 46, "650 nm": 47}, "permittivity_at_633_nm": {"ε1": 4.5, "ε2": 15}, "interband_ε2": {"0.5 eV": 24, "0.75 eV": 19, "1 eV": 19, "1.25 eV": 19, "1.5 eV": 18, "2 eV": 14, "3 eV": 14, "5 eV": 12}, "colour_CIELAB": {"L*": 73, "a*": 0, "b*": 1, "C*": 1}, "sunlight_absorbed_by_an_opaque_piece_percent": 47, "daylight_through_a_10_nm_film_percent": 28, "width_of_hyperbolic_range_eV": 0.0, "absorption_of_a_small_sphere_in_water_um2_per_um3": {"400 to 700 nm": 14, "700 to 1350 nm": 6.2}, "mean_interband_ε2_from_800_to_2500_nm": 19}, "ground_state": {"method": "r²SCAN", "program": "dft", "energy_above_hull_meV_per_atom": 46, "magnetic_order": "none"}, "notes_on_the_results": {"notes": ["The free electrons' plasma energy is 5.24 eV (6.3 at 3° from c, 4.9 nearly perpendicular to the bc plane and 4.4 along b). The plasmon is given for light polarised in the direction in which the crystal conducts best. That polarisation's ε₁ first rises through zero at 2.06 eV, but with an ε₂ of 12 that is too damped to count as a plasmon. The lowest zero that is sharp, or has little loss, is the plasmon at 23.05 eV.", "For light polarised in the direction in which the crystal conducts best, the ε₂ of the transitions between bands is already over 1 at 0.3 eV, the lowest energy that is looked at, so no onset is given. A clear window, in which it stays under 1 just above the plasmon, is looked for only where the plasmon lies under 5 eV.", "At 633 nm, by axis, ε is −1.4 + 13i nearly perpendicular to the ab plane, 5.0 + 16i at 5° from a and 9.8 + 16i along b. Depending on the polarisation, the reflectance runs from 45 to 48%, a contrast of 4 points by the unrounded values.", "The absorption of a small sphere of it in water has no strong, clear peak between 0.5 and 5 eV, but rises to 43 μm² per μm³ by 5 eV. The sphere's plasmon needs ε₁ near −3.5 and a small ε₂.", "From 0.88 eV to 2.07 eV, ε₁ is negative for one polarisation and positive for another, and that is the widest of several such stretches. But to count as hyperbolic it has to be larger in size than ε₂ in both, and no such range is 0.05 eV wide. Within that stretch it comes nearest at 1.56 eV, where ε is −9.7 + 16i nearly perpendicular to the ab plane and 9.4 + 16i along b.", "The remaining notes are on the crystal's structure and ground state.", "Another structure of this formula, one from Alexandria in space group C2/m, lies 35 meV per atom below the crystal."]}, "run_times": {"this_property": ["r²SCAN single point with independent-particle optics (6 atoms, 800 k-points, 400-point k-mesh for the optics, 85 bands, k·p interpolation between the k-points): 73 s on 4 vCPUs (AMD EPYC)."]}}